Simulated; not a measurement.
{"formula": "BaCo2(PO4)2", "space_group": "R-3", "property": "Bader charges", "method": {"name": "r²SCAN+U (U = 2.3 eV on Co), with Bader's analysis of the density", "program": "our DFT code", "known_error": "In our tests on over 100 crystals, our DFT code's and VASP's mean charges of an element differed by 0.01 e in the median, and by about 0.3 e at most, in perchlorates, where our DFT code's match a calculation with all the electrons."}, "notes": ["A Bader charge is not an oxidation state: in a salt it's usually smaller, and in an alloy it also counts how the atoms share the space.", "Our own script averages the atoms' charges, and gives any maximum of the density on a bond between two like atoms of a non-metal or metalloid to those atoms.", "The remaining notes are on the crystal's structure and ground state.", "In our tests on oxides, the gap in r²SCAN with a U missed measured ones by 0.5 eV on average, and was about as often too wide as too narrow.", "r²SCAN+U can choose the wrong magnetic order, or give one to a crystal that really has none."], "caution": "The crystal's structure or ground state is in some doubt; see the notes after the results.", "structure": {"cell": {"a": 4.86, "c": 23.265}, "sites": [["Ba", "3a", 0, 0, 0], ["Co", "6c", 0, 0, 0.1703], ["P", "6c", 0, 0, 0.4256], ["O", "6c", 0, 0, 0.3605], ["O", "18f", 0.0116, 0.309, 0.5526]], "relaxed_in": "r²SCAN+U (U = 2.3 eV on Co)", "starting_structure": "a measured one from the Crystallography Open Database"}, "values": {"mean_charges_e": {"Ba": 1.71, "Co": 1.45, "P": 3.85, "O": -1.54}, "mean_basin_volumes_Å3": {"Ba": 24.3, "Co": 8.7, "P": 2.8, "O": 13.9}}, "ground_state": {"method": "r²SCAN+U", "program": "our DFT code", "energy_above_hull_meV_per_atom": 0, "magnetic_order": "ferromagnetic", "kind_of_order_is_decided_in_this_method": false}, "notes_on_the_results": {"notes": ["The remaining notes are on the crystal's structure and ground state.", "The magnetic order is undecided, since the lowest states are too close to rank with confidence."]}, "run_times": {"this_property": ["Our DFT code, r²SCAN+U single point with Bader charges (13 atoms, 256 k-points, spin-polarised): 17 s on 16 vCPUs (Intel Xeon)."]}}